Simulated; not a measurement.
{"formula": "Cs2Li2NiF6", "space_group": "C2/m", "property": "relaxed structure and formation energy", "method": {"name": "r²SCAN+U (U = 2.4 eV on Ni)", "program": "dft", "known_error": "On oxides and halides with a U in our tests, it missed measured formation enthalpies by 0.03 eV per atom and volumes by 1% on average. Its competing phases and elements may have used any of our builds. Put on one zero, their energies agreed within 0.13 meV per atom in nine of ten, but about one magnetic run in fifty ended in another state."}, "notes": ["A learned potential took the relaxation's first steps, and DFT finished it. No distortion of lower symmetry was looked for, except any that an order of spins or orbitals brings, so the crystal may be unstable against one.", "The hull is built from a list of measured and predicted phases of these elements, in the same method. Most of those were relaxed by a learned potential and then loosely by DFT, which in a few left the potential's cell as it was.", "The energies of the metals with a U, and of O₂, F₂ and Cl₂, each have a shift that is fitted to measured formation enthalpies.", "In our tests on fluorides of Cr and Co, the method favoured the metal's higher valence by about 0.2 eV per metal atom, which bears on the energy above the hull.", "A label such as F1 counts that element's sites, in the structure's order.", "The formation energy is relative to bcc Cs, bcc Li, Ni's fitted energy and F₂'s fitted energy.", "Our list of phases has no other structure of this formula, so none was compared.", "In our tests on five chlorides and bromides, the gap in r²SCAN with a U was up to 1.5 eV too narrow. We have tested no fluoride, whose gap may be several eV too narrow.", "r²SCAN+U can choose the wrong magnetic order, or give one to a crystal that really has none."], "caution": "Some of these results are doubtful; see the notes after them.", "values": {"formation_energy_eV_per_atom": -2.823, "energy_above_hull_meV_per_atom": 64, "band_gap_eV": 4.78, "gap_is_direct": false, "least_direct_gap_eV": 4.85, "density_g_per_cm3": 4.6, "volume_Å3_per_atom": 14.83, "magnetic_order": "ferromagnetic", "kind_of_order_is_decided_in_this_method": false, "net_moment_μB_per_formula_unit": 2.0, "dimensions_of_bonding": 3, "is_polar": false, "nearest_neighbours_Å": {"Li–F": 1.87, "Ni–F": 2.0, "Cs–F": 2.97}, "neighbours": {"Cs": "11 F (10 at 2.97 to 3.11 and 1 at 3.52 Å), 2 Li at 3.14 and 3.17 Å and 1 Cs at 3.46 Å [1 more F at 3.73 Å]", "Li": "4 F (2 at 1.87, 1 at 1.91 and 1 at 1.94 Å) [LiF₄ tetrahedron, angles 103 to 118°]", "Ni": "6 F (4 at 2.00 and 2 at 2.28 Å) [NiF₆ octahedron, uneven bonds]", "F1": "2 Li at 1.91 and 1.94 Å (77° apart), 1 Ni at 2.28 Å and 3 Cs (2 at 3.01 and 1 at 3.52 Å)", "F2": "1 Li at 1.87 Å, 1 Ni at 2.00 Å and 4 Cs (2 at 2.97, 1 at 3.10 and 1 at 3.11 Å)"}, "shortest_distances_of_other_pairs_Å": {"Li–Li": 2.39, "Cs–Ni": 3.65, "Li–Ni": 3.84}, "lowest_mixture_of_other_formulas": [{"formula": "Cs7Ni4F15", "space_group": "P2_1/c", "share_of_atoms": 0.591, "formation_energy_eV_per_atom": -2.707, "structure_is_from": "the Materials Project"}, {"formula": "LiF", "space_group": "Fm-3m", "share_of_atoms": 0.318, "formation_energy_eV_per_atom": -3.182, "structure_is_from": "the Materials Project"}, {"formula": "CsLiF2", "space_group": "C2/c", "share_of_atoms": 0.091, "formation_energy_eV_per_atom": -3.029, "structure_is_from": "the Materials Project"}], "energy_above_that_mixture_meV_per_atom": 64}, "structure": {"cell": {"a": 10.398, "b": 6.013, "c": 7.163, "beta": 133.24}, "sites": [["Cs", "4i", 0.228, 0, 0.7203], ["Li", "4i", 0.4934, 0, 0.3265], ["Ni", "2a", 0, 0, 0], ["F", "4i", 0.3005, 0, 0.3071], ["F", "8j", 0.0055, 0.2344, 0.8071]], "relaxed_in": "r²SCAN+U (U = 2.4 eV on Ni)", "before_relaxation": {"source": "a calculated one from the Alexandria database", "space_group": "C2/m", "cell": {"a": 10.612, "b": 6.073, "c": 7.309, "beta": 133.23}, "sites": [["Cs", "4i", 0.2271, 0, 0.72], ["Li", "4i", 0.4941, 0, 0.3268], ["Ni", "2a", 0, 0, 0], ["F", "4i", 0.3034, 0, 0.3099], ["F", "8j", 0.005, 0.2339, 0.8095]]}}, "notes_on_the_results": {"notes": ["Another state ties with parallel spins, which are shown by convention.", "The lowest orders that were compared lie within 1 meV per magnetic atom of each other, so in this method the crystal would order only below about 10 K, if at all, unless other pairs of spins couple more strongly.", "Through its 4 F, Li shares an edge with 1 Li, and corners with 4 Ni. Through its 6 F, Ni shares corners with 8 Li. That count leaves out Cs.", "The magnetic order is undecided, since the lowest states are too close to rank with confidence.", "The gap depends on the order: in r²SCAN+U and on the same k-points, another state, with opposed spins and no net moment, has a gap that is 0.09 eV wider.", "Occupations of the d shells' natural orbitals, out of 1 for each spin, with U = 2.4 eV on Ni: Ni, majority 1.00 × 5 and minority 1.00 × 3, 0.11, 0.07.", "The band gap is indirect, from Γ to the zone-boundary point k = (1, 0, 0). Both edges of the gap belong to the minority spin. The least direct gap within one spin lies at Γ. Here k is in the reciprocal axes of the conventional cell."]}, "run_times": {"relaxation_and_ground_state": ["The learned potential PET-OMat, first guess at the structure, which DFT may not use (11 atoms): 8 s on 4 vCPUs (AMD EPYC).", "r²SCAN+U single point, 9 runs: from 4 s (11 atoms, 45 k-points, light settings) to 14 s (11 atoms, 48 k-points, spin-polarised, light settings) on 4 vCPUs, summing to 98 s.", "r²SCAN+U single point, 3 runs (22 atoms, spin-polarised): from 8 s (24 k-points, light settings) to 16 s (108 k-points) on 16 vCPUs (Intel Xeon), summing to 34 s.", "r²SCAN+U relaxation, 3 runs (11 atoms, spin-polarised): from 13 s (4×4×4 k-mesh, 2 steps) to 23 s (6×6×6 k-mesh, 2 steps) on 16 vCPUs (Intel Xeon), summing to 55 s.", "r²SCAN+U single point with band energies, 2 runs (11 atoms, 6×6×6 k-mesh, spin-polarised): 10 s (bands at 31 k-points) and 30 s (bands at 134 k-points) on 16 vCPUs (Intel Xeon).", "Together these used 41 vCPU-minutes."]}}